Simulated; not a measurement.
{"formula": "SbAsTeSe2", "space_group": "R3m", "property": "point defect", "of": {"defect": "N on Se's site", "site": ["Se", "3a", 0, 0, 0.3875]}, "method": {"name": "HSE06 supercell at one k-point, with the atoms held where r²SCAN+rVV10 left them after a search in PBEsol, and corrected for its size", "program": "VASP 6.6.1, with our DFT code for the band gap and the permittivities, and pydefect 0.10.1 for the correction"}, "notes": ["Only the nearest neighbours are listed, so longer bonds may be left out.", "A shallow level's depth isn't the hybrid's own, since the model takes its mass and permittivity from the study in r²SCAN.", "The remaining notes are on the crystal's structure and ground state.", "The ground state's two gaps alone don't show whether spin–orbit coupling has inverted the bands.", "Without spin–orbit coupling, a narrow gap in r²SCAN+rVV10 of a compound of Sb, Te, Hg or Tl can be too wide as well as too narrow.", "With spin–orbit coupling a gap in r²SCAN+rVV10 is usually too narrow, unless the bands are inverted, so it needn't be nearer the real one than the gap without."], "caution": "Some of these results are doubtful; see the notes after them.", "structure": {"cell": {"a": 3.994, "c": 29.117}, "sites": [["Sb", "3a", 0, 0, 0], ["As", "3a", 0, 0, 0.2115], ["Te", "3a", 0, 0, 0.8235], ["Se", "3a", 0, 0, 0.3875], ["Se", "3a", 0, 0, 0.6035]], "relaxed_in": "r²SCAN+rVV10", "starting_structure": "a calculated one, made by putting other elements into a structure from the Materials Project or the Crystallography Open Database and relaxing it with the learned potential PET-OMat"}, "values": {"host_band_gap_eV": 0.48, "stable_charges": [0, -1], "transition_levels": [{"charges": "0/-1", "above_valence_band_eV": 0.0, "below_conduction_band_eV": 0.48, "kind": "shallow acceptor"}]}, "ground_state": {"method": "r²SCAN+rVV10", "program": "our DFT code", "energy_above_hull_meV_per_atom": 6, "magnetic_order": "none"}, "notes_on_the_results": {"notes": ["Charges from +1 to −1 were calculated, in a supercell of 50 atoms whose images lie 10.6 Å apart. There, at one mean-value k-point, away from Γ, VASP relaxed eleven defect structures with PBEsol, and then, with r²SCAN+rVV10, the best at each charge that the defect held. A relaxation stops, often at its first step in the second functional, once it is predicted to gain under 4 meV more in the first or 8 meV in the second, and that gain is counted. One that runs out of steps may have up to 50 meV left. The size correction (after Kumagai and Oba) uses a static permittivity of 20 to over 200 by axis, from our DFT code's perturbation theory with r²SCAN. That functional gives this crystal a direct gap of only 0.30 eV, so the permittivity is a rough one, from a coarse k-mesh that avoids the points of high symmetry. Of two sites it is on the one that is lowest at a charge of −1, by 0.37 eV in PBEsol. Its other charges were started only there, and on another site its levels may differ.", "VASP then ran HSE06 on two of the defect's structures and on the perfect cell, with the atoms held. Those are the states that were stable in r²SCAN or might become so, and the hybrid hasn't tested any other charge. The valence-band top is the perfect cell's highest level, moved by r²SCAN's step from its k-point to the true top, and the gap of 0.5 eV is HSE06's by our DFT code. These values leave out spin–orbit coupling, which narrows the ground state's gap by 0.13 eV.", "As the Fermi level rises through the gap, the defect's charge goes from 0 to −1. (0/−1) is shallow: no deeper state of its hole was found, and a hydrogen-like model with a calculated band mass of 0.25 free-electron masses binds it by under 0.01 eV. No positive state was found to be stable in the gap.", "Counting from the valence-band top, the study from r²SCAN+rVV10's energies, in the same gap, has (0/−1) shallow, under 0.01 eV from the valence-band top by a hydrogen-like model.", "At a charge of −1, it has 3 Sb at 2.13 Å, where Se had 3 Sb at 2.79 Å, and lies 0.8 Å off the site.", "In HSE06 some of the charge is in a band at a charge of 0, so that state is left out.", "These further numbers aren't settled. A state at a charge of 0 isn't counted, since some of the charge is in a band. If it is counted, then by HSE06's own states, at 0 and −1, (0/−1) lies 0.13 eV inside the valence band. The energy of so spread a hole depends on the cell. At its one k-point, the perfect crystal's highest filled level lies 0.18 eV below the valence-band top, and the hole gains up to 0.10 eV by exchange with itself."], "on_the_method": {"known_error": "Only two deep acceptors' levels were checked, which were 0.06 and 0.13 eV deeper than measured."}}, "run_times": {"this_property": ["Our DFT code, r²SCAN single point, 2 runs (5 atoms): 6 s (100 k-points) and 8 s (392 k-points) on 4 vCPUs (AMD EPYC).", "Our DFT code, r²SCAN single point with band energies, 3 runs (5 atoms, 200 k-points): from 6 s (bands at 3 k-points) to 18 s (bands at 104 k-points) on 4 vCPUs (AMD EPYC), summing to 32 s.", "Our DFT code, HSE06 single point with band energies (5 atoms, 121 k-points, bands at 6 k-points): 71 s on 16 vCPUs (Intel Xeon).", "Our DFT code, r²SCAN single point with band energies (5 atoms, 169 k-points, bands at 4 k-points): 5 s on 4 vCPUs (AMD EPYC 9R45).", "Our DFT code, r²SCAN DFPT permittivity and Born charges with their ground state (5 atoms, 100 k-points): 3.9 min on 4 vCPUs (AMD EPYC 9R45).", "Our DFT code, r²SCAN DFPT Γ-point phonons with their ground state (5 atoms, 100 k-points): 17 min on 4 vCPUs (Intel Xeon Platinum 8375C).", "pydefect, finite-size charge corrections, 11 runs: 2 to 4 s each on 4 vCPUs (AMD EPYC), summing to 33 s.", "Its runs, timed or not, include those on the perfect crystal, and the semilocal search for the defect's structures."]}}